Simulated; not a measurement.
{"formula": "C11H10N2O2S2", "space_group": "P-1", "property": "relaxed structure and formation energy", "method": {"name": "r²SCAN+rVV10", "program": "dft", "known_error": "On molecular and organic crystals with hydrogen in our tests, none with a Hubbard U, it put 14 formation energies 0.1 eV per atom below their measured enthalpies, and made volumes 5% too small, on average. Its competing phases and elements may have used any of our builds. Put on one zero, their energies agreed within 0.13 meV per atom in nine of ten, but about one magnetic run in fifty ended in another state."}, "notes": ["The hull is built from a list of measured and predicted phases of these elements, in the same method. Most of those were relaxed by a learned potential and then loosely by DFT, which in a few left the potential's cell as it was.", "The formation energy leaves out zero-point energy, which matters with so much hydrogen.", "The cohesive energy is relative to free atoms, and not to free molecules.", "An organic compound can lie far above the hull and still keep, since its bonds change only over high barriers.", "The groups are judged by their atoms' distances, and leave out bonds to metals.", "A label such as C1 counts that element's sites, in the structure's order.", "The formation energy is relative to graphite, H₂ molecules, O₂ molecules, N₂ molecules and orthorhombic S₈.", "Our list of phases has no other structure of this formula, so none was compared.", "In a crystal of molecules, the gap in r²SCAN+rVV10 was typically 35 to 45% narrower than by G₀W₀ in our tests."], "structure": {"cell": {"a": 7.915, "b": 7.934, "c": 8.954, "alpha": 81.49, "beta": 76.74, "gamma": 82.61}, "sites": [["C", "2i", 0.0324, 0.4123, 0.293], ["C", "2i", 0.0447, 0.113, 0.1621], ["C", "2i", 0.058, 0.869, 0.6908], ["C", "2i", 0.0643, 0.7173, 0.626], ["C", "2i", 0.1372, 0.1506, 0.6649], ["C", "2i", 0.1348, 0.3981, 0.1437], ["C", "2i", 0.1381, 0.2461, 0.0809], ["C", "2i", 0.2333, 0.5439, 0.0647], ["C", "2i", 0.3288, 0.5529, 0.9022], ["C", "2i", 0.4134, 0.6972, 0.8256], ["C", "2i", 0.4483, 1, 0.2689], ["H", "2i", 0.0005, 0.2008, 0.6955], ["H", "2i", 0.0302, 0.5283, 0.3438], ["H", "2i", 0.0557, -0.0045, 0.1113], ["H", "2i", 0.1457, 0.7053, 0.512], ["H", "2i", 0.1937, 0.135, 0.7669], ["H", "2i", 0.2091, 0.2371, 0.5741], ["H", "2i", 0.2173, 0.2309, 0.9676], ["H", "2i", 0.3205, 0.0689, 0.3057], ["H", "2i", 0.4319, 0.8789, 0.2326], ["H", "2i", 0.4821, 0.0247, 0.6369], ["O", "2i", 0.1539, 0.9909, 0.604], ["O", "2i", 0.2373, 0.6673, 0.1332], ["N", "2i", 0.3442, 0.4285, 0.8092], ["N", "2i", 0.4295, 0.4609, 0.6709], ["S", "2i", 0.4254, 0.8817, 0.8987], ["S", "2i", 0.4974, 0.3405, 0.359]], "relaxed_in": "r²SCAN+rVV10", "before_relaxation": {"source": "a measured one from the Crystallography Open Database", "space_group": "P-1", "cell": {"a": 8.001, "b": 8.19, "c": 9.181, "alpha": 85.56, "beta": 75.33, "gamma": 86.51}, "sites": [["C", "2i", 0.0227, 0.4383, 0.281], ["C", "2i", 0.0539, 0.135, 0.1655], ["C", "2i", 0.0551, 0.8406, 0.6946], ["C", "2i", 0.0697, 0.6869, 0.6375], ["C", "2i", 0.1236, 0.1199, 0.6532], ["C", "2i", 0.1333, 0.418, 0.1382], ["C", "2i", 0.146, 0.2629, 0.0836], ["C", "2i", 0.2279, 0.5617, 0.0589], ["C", "2i", 0.3334, 0.5642, 0.9002], ["C", "2i", 0.4146, 0.7026, 0.8247], ["C", "2i", 0.454, 0.9966, 0.2684], ["H", "2i", 0.0056, 0.1552, 0.6589], ["H", "2i", 0.012, 0.5402, 0.3214], ["H", "2i", 0.0652, 0.0323, 0.1265], ["H", "2i", 0.1428, 0.6695, 0.5432], ["H", "2i", 0.1462, 0.1225, 0.7508], ["H", "2i", 0.1993, 0.1917, 0.5823], ["H", "2i", 0.2187, 0.2449, 0.9892], ["H", "2i", 0.3412, 0.0496, 0.2966], ["H", "2i", 0.4437, 0.8865, 0.2438], ["H", "2i", 0.4923, 0.0055, 0.6491], ["O", "2i", 0.1527, 0.9581, 0.6055], ["O", "2i", 0.2225, 0.6883, 0.1231], ["N", "2i", 0.3556, 0.4327, 0.8131], ["N", "2i", 0.4474, 0.46, 0.6772], ["S", "2i", 0.4155, 0.8919, 0.8936], ["S", "2i", 0.4866, 0.3448, 0.3531]]}}, "values": {"formation_energy_eV_per_atom": -0.081, "energy_above_hull_meV_per_atom": 284, "cohesive_energy_eV_per_atom": 4.88, "band_gap_eV": 2.54, "gap_is_direct": false, "least_direct_gap_eV": 2.64, "density_g_per_cm3": 1.64, "volume_Å3_per_atom": 9.98, "magnetic_order": "none", "covalent_groups_of_non_metals_per_formula_unit": {"C11H10N2O2S2": 1}, "dimensions_of_bonding": 0, "is_polar": false, "nearest_neighbours_Å": {"C–H": 1.08, "C–O": 1.24, "N–N": 1.27, "C–N": 1.36, "C–C": 1.38, "C–S": 1.7}, "neighbours": {"C1, C2, C4 and C7": "1 H at 1.08 Å and 2 C at 1.38 to 1.41 Å (C–C–C 120 to 122°)", "C3 and C8": "1 O at 1.24 to 1.35 Å and 2 C at 1.40 to 1.48 Å", "C5": "3 H at 1.09 Å and 1 O at 1.43 Å", "C6": "3 C (1 at 1.40, 1 at 1.41 and 1 at 1.48 Å)", "C9": "1 N at 1.36 Å and 2 C at 1.41 and 1.47 Å", "C10": "1 C at 1.41 Å and 2 S at 1.70 and 1.71 Å", "C11": "3 H at 1.09 Å and 1 S at 1.81 Å", "H1, H2, H3, H4, H5, H6, H7, H8, H9 and H10": "1 C at 1.08 to 1.09 Å", "O1": "2 C at 1.35 and 1.43 Å (116° apart)", "O2": "1 C at 1.24 Å", "N1": "1 N at 1.27 Å and 1 C at 1.36 Å (N–N–C 116°)", "N2": "1 N at 1.27 Å and 1 S at 1.71 Å (N–N–S 111°)", "S1": "2 C at 1.71 and 1.81 Å (101° apart)", "S2": "1 C at 1.70 Å and 1 N at 1.71 Å (C–S–N 93°)"}, "lowest_mixture_of_other_formulas": [{"formula": "C", "share_of_atoms": 0.395}, {"formula": "(NH4)2CO3·H2O", "space_group": "Pnma", "share_of_atoms": 0.21, "formation_energy_eV_per_atom": -0.855, "structure_is_from": "OQMD"}, {"formula": "(NH4)2S5", "space_group": "P2_1/c", "share_of_atoms": 0.185, "formation_energy_eV_per_atom": -0.3, "structure_is_from": "the Materials Project"}, {"formula": "(NH4)2S", "space_group": "Fm-3m", "share_of_atoms": 0.136, "formation_energy_eV_per_atom": -0.377, "structure_is_from": "OQMD"}, {"formula": "H2O", "space_group": "R-3", "share_of_atoms": 0.074, "formation_energy_eV_per_atom": -1.067, "structure_is_from": "the Materials Project"}], "energy_above_that_mixture_meV_per_atom": 284}, "measured": ["Measured at an unlisted temperature: a = 8.001 Å, b = 8.190 Å, c = 9.181 Å, α = 85.56°, β = 75.33° and γ = 86.51° (Singh et al., Green Chemistry, 2013; COD 7209841). The relaxed volume is 7.1% smaller. In the measured cell, the relaxed fractional coordinates put the farthest atom 0.51 Å from its measured place."], "notes_on_the_results": {"notes": ["DFT reaches this structure both by itself and after a learned potential has taken the relaxation's first steps. No distortion of lower symmetry was looked for, except any that an order of spins or orbitals brings, so the crystal may be unstable against one.", "Its volume ends 7% smaller than in the measured structure from which it began. The calculation leaves out thermal and zero-point expansion.", "The strongest bonds, judged by their lengths, form separate C₁₁H₁₀O₂N₂S₂ groups, and the shortest contact between those is H–H at 2.11 Å. Between atoms other than H it is N–S at 3.00 Å.", "No moments survive from a start with parallel spins.", "The band gap is indirect, from the zone-boundary point k = (0.5, 0.5, 0.5) to Γ. The least direct gap lies at a point near k = (0.29, −0.05, 0.08). Here k is in the reciprocal axes of the conventional cell."]}, "run_times": {"relaxation_and_ground_state": ["The learned potential PET-MAD, first guess at the structure, which DFT may not use (54 atoms): 43 s on 4 vCPUs (AMD EPYC).", "r²SCAN+rVV10 single point, 2 runs (54 atoms, spin-polarised): 8 s (18 k-points) and 25 s (3×3×3 k-mesh) on 16 vCPUs.", "r²SCAN+rVV10 relaxation, 6 runs (54 atoms): from 7 s (3×3×3 k-mesh, 2 steps) to 85 s (3×3×3 k-mesh, 18 steps) on 16 vCPUs, summing to 3.3 min.", "r²SCAN+rVV10 single point with band energies, 2 runs (54 atoms, 3×3×3 k-mesh): 13 s (bands at 89 k-points) and 13 s (bands at 60 k-points) on 16 vCPUs (AMD EPYC).", "Together these used 71 vCPU-minutes."]}}